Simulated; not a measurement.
{"property": "core-level binding energies and their shifts (XPS)", "surface": "bare Ru(0001)", "species": "NO (nitric oxide), adsorbed whole. Its N is bonded to 3 Ru of the surface, in a hollow with an atom of the next layer beneath it.", "structure_from": "r²SCAN+rVV10 in our DFT code relaxed it, after a search with a learned potential. It's the lowest structure found in which the adsorbate stays whole, and its reactions, which may lead lower, weren't searched for. In that functional it lies at -2.87 eV from the clean slab and the free adsorbate.", "series": ["Core levels after adsorption of light diatomic gases on bare Ru(0001), changing the molecule", "Core levels after adsorption of NO on the close-packed faces of bare metals, changing the metal", "Core levels after adsorption of NO on the metals, nitrides and oxides that meet in selective deposition, changing the surface", "Core levels after adsorption of NO on Ru(0001), changing how the surface is ended"], "slab": "The slab was cut from the bulk crystal, with 4 atomic layers. The lowest 2 are held at the bulk's places. Here its cell has 64 Ru, N and O in all, on 1.01 nm², which makes 0.99 of the added species per nm².", "definition": "A binding energy is the energy that takes one electron out of that atom's core shell, with the other electrons relaxed and the nuclei held, as in the main line of an X-ray photoelectron spectrum (XPS). It counts from the Fermi level. For a shift from a gas, the clean face's work function is added. A shift is this line less the other, so that a positive one is a higher binding energy. Its initial-state part is the change in the depth of the shell's Kohn–Sham level without a hole, and its final-state part is the rest, which is negative where the hole is better screened. Satellites, multiplets and vibrations are left out.", "method": "Plane-wave PAW DFT in VASP 6.6.1, in r²SCAN, RPBE and PBEsol, all on that one structure, with a cutoff of 450 eV, real-space projectors, Gaussian smearing of 0.15 eV, a shifted 3×3 mesh, and the Coulomb kernel cut off across the vacuum. The PAW files are Ru, N_GW and O. Each energy is the difference of two self-consistent total energies, with and without the hole (ΔSCF). The hole is spherical and has no spin, and the rest of the core is frozen. The runs have no spin. The electron goes to the Fermi level. Our own classical correction, for a charge and its mirror image with the calculated dipole, takes out the repulsion of the hole's periodic images. Charges are Bader's, from critic2, and count the hole's own. They're only a rough guide to a shift, since a hole makes its atom's basin swell, and the border between two atoms of one element moves easily. So a species' gain of Bader electrons overstates what the hole draws from the slab, most of all where its atom is bonded to the surface. A bond here is a distance within about 0.4 Å of the sum of two covalent radii.", "scale": "The calculation gives only differences, so each functional is made to match one measured line of each element, which no shift depends on: N 1s at 405.52 eV in NH3 gas (as given by Jana and Herbert, 2023); O 1s at 539.9 eV in H2O gas (as given by Ozaki et al., 2016); Ru 3d5/2 at 280 eV from the Fermi level in ruthenium (as given by the X-Ray Data Booklet).", "known_errors": "Our lab check was on faces of metals, clean and with atoms or small molecules. r²SCAN missed 19 measured shifts of the substrate's own top atoms by 0.07 eV on average, or 20% of their mean size (RPBE by 0.06 eV and PBEsol by 0.06 eV), and by 0.1 at most, and had the right sign in 15 of the 15 of 0.2 eV or more. It missed 34 binding energies by 0.20 eV on average, or 0.05% (RPBE by 0.26 eV and PBEsol by 0.27 eV), and by 0.7 at most. In a change of those from one species or surface to another it missed by 0.29 eV, or 23% of the changes' mean size. That met our own marks. On the molecules by which we chose the PAW files, r²SCAN's shifts differed on average from those of all-electron PySCF, whose whole core relaxes, by 0.04 eV for N (1%; 8 molecules; 0.02 eV in the final-state part alone), 0.03 eV for O (2%; 8 molecules; 0.05 eV in the final-state part alone) and 0.34 eV for Ru (5%; 3 molecules; 0.07 eV in the final-state part alone). In tests on Al, Cu or Ru, a line moved by 0.02 eV on average and 0.07 at most with the holes twice as far apart, at the same coverage (6 holes, in PBEsol); by 0.01 eV on average and 0.02 at most with a finer k-mesh (6 holes, in PBEsol); by 0.04 eV on average and 0.14 at most with a cutoff of 600 eV and exact projectors (6 holes, in r²SCAN). At the top of a tall species the holes' distance moved one by 0.11 eV. No thicker slab of a metal was tested. No shift of a surface species from a free molecule was checked against measurements, and such a one also has the error of the face's vacuum level. The lines are for this coverage, and include the field of the species in the other cells. In three PBEsol tests outside metals, a quarter of the coverage moved a line by 0.14 to 0.37 eV, or 14 to 27% of the species' change to the vacuum level. A line also depends on its structure: bonds 0.02 Å shorter moved one molecule's Hf 4f by 0.22 eV.", "substrate": {"about": "Its own lines are of a hole in a supercell of 96 atoms of the bulk crystal, at the slab's calculated lattice. The scales' crystals have lattices of their own, so even a pure metal's line can differ a little from the one that sets its scale.", "binding_energy_eV": {"Ru 3d5/2": {"r²SCAN": 279.99, "RPBE": 280.0, "PBEsol": 279.99}}, "clean_face's_work_function_eV": {"r²SCAN": 5.05, "RPBE": 4.87, "PBEsol": 5.17}, "work_function_with_the_species_in_r²SCAN_eV": 5.36}, "lines": [{"line": "N 1s", "atom": "N1", "which_is": "N in NO, bonded to O, and to 3 Ru of the surface", "atoms_like_it_with_itself": 1, "bond_lengths_ang": {"O": [1.22], "surface Ru": [2.02, 2.03, 2.03]}, "height_over_the_clean_face's_outermost_heavy_atom_ang": 1.3, "binding_energy_eV": {"r²SCAN": 399.78, "RPBE": 399.81, "PBEsol": 400.03}, "shifts": [{"from": "free NH3's N bonded to 3 H", "eV": {"r²SCAN": -0.69, "RPBE": -0.85, "PBEsol": -0.32}, "initial-state_part_in_r²SCAN_eV": 4.81, "final-state_part_in_r²SCAN_eV": -5.5}], "in_r²SCAN": {"bader_charge_without_and_with_the_hole_e": [-0.19, -0.5], "species'_gain_of_bader_electrons_with_the_hole": 1.06, "correction_for_the_hole's_images_already_included_eV": 0.0}}, {"line": "O 1s", "atom": "O2", "which_is": "O in NO, bonded to N", "atoms_like_it_with_itself": 1, "bond_lengths_ang": {"N": [1.22]}, "height_over_the_clean_face's_outermost_heavy_atom_ang": 2.5, "binding_energy_eV": {"r²SCAN": 530.2, "RPBE": 530.28, "PBEsol": 530.38}, "shifts": [{"from": "free H2O's O bonded to 2 H", "eV": {"r²SCAN": -4.65, "RPBE": -4.75, "PBEsol": -4.35}, "initial-state_part_in_r²SCAN_eV": 1.59, "final-state_part_in_r²SCAN_eV": -6.24}], "in_r²SCAN": {"bader_charge_without_and_with_the_hole_e": [-0.47, -0.44], "species'_gain_of_bader_electrons_with_the_hole": 0.93, "correction_for_the_hole's_images_already_included_eV": 0.0}}, {"line": "Ru 3d5/2", "atom": "Ru3", "which_is": "surface Ru bonded to 9 Ru, and to N of the species", "atoms_like_it_with_itself": 3, "bond_lengths_ang": {"Ru": "2.61 to 2.82", "species N": [2.03]}, "height_over_the_clean_face's_outermost_heavy_atom_ang": 0.1, "binding_energy_eV": {"r²SCAN": 279.73, "RPBE": 279.73, "PBEsol": 279.74}, "shifts": [{"from": "the substrate's own line", "eV": {"r²SCAN": -0.27, "RPBE": -0.27, "PBEsol": -0.25}, "initial-state_part_in_r²SCAN_eV": -0.22, "final-state_part_in_r²SCAN_eV": -0.05}], "in_r²SCAN": {"bader_charge_without_and_with_the_hole_e": [0.15, -0.15], "correction_for_the_hole's_images_already_included_eV": 0.0}}], "agreement_of_the_functionals": {"shifts_whose_sign_they_agree_on": 3, "shifts_whose_sign_they_disagree_on": 0, "their_mean_span": "0.32 eV, or 17% of the shifts' mean size"}, "clean_face's_top_atoms'_binding_energies_in_r²SCAN_eV": ["Ru bonded to 9 Ru, 0.0 Å deep: 279.65", "Ru bonded to 12 Ru, 2.0 Å deep: 280.16"], "structure": {"about": "In Å, with z along the outward normal. The atoms with lines are numbered, and the rest of the species and the slab's nearest atoms follow.", "cell_ang": [[10.788, 0.0, 0.0], [-5.394, 9.343, 0.0], [0.0, 0.0, 19.0]], "atoms": ["N1 0.00 0.00 0.00", "O2 -0.02 0.01 1.22", "Ru3 0.00 1.63 -1.21", "Ru 1.40 -0.81 -1.21", "Ru -1.41 -0.81 -1.21", "Ru -1.34 2.33 -3.33", "Ru 1.34 2.33 -3.33", "Ru -1.35 3.88 -1.30", "Ru 1.34 3.88 -1.29", "Ru 0.00 0.00 -3.36", "Ru 2.74 1.59 -1.30", "Ru -2.74 1.58 -1.30", "Ru 0.00 -3.16 -1.30"]}, "run_times": ["the ground state of a slab in VASP, in PBEsol and then RPBE and then r²SCAN (66 atoms): 887 s on 16 vCPUs (AMD EPYC).", "a core hole of a slab in VASP, in PBEsol and then RPBE and then r²SCAN, 3 runs (66 atoms): 840 to 3,054 s each on 16 vCPUs (AMD EPYC, Intel Xeon)."]}